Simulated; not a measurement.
{"formula": "Ba2YGaTe5", "space_group": "Cmc2_1", "property": "point defect", "of": {"defect": "Ba vacancy", "site": ["Ba", "4a", 0, 0.1268, 0.3612]}, "method": {"name": "HSE06 supercell at one k-point, with the atoms held where r²SCAN+rVV10 left them after a search in PBEsol, and corrected for its size", "program": "VASP 6.6.1, with our DFT code for the band gap and the permittivities, and pydefect 0.10.1 for the correction", "known_error": "This sort of defect wasn't checked systematically, but donors' levels deeper than 0.1 eV were 0.3 eV from measured ones on average, and anion vacancies' 0.5 eV; it binds localised holes less deeply than our study in r²SCAN, by up to 2 eV in the widest gaps."}, "notes": ["Charges from +4 to −2 were calculated, in a supercell of 54 atoms whose images lie 12.1 Å apart. There, at one mean-value k-point, away from Γ, VASP relaxed 40 defect structures with PBEsol, and then, with r²SCAN+rVV10, the best at each charge that the defect held. A relaxation stops, often at its first step in the second functional, once it is predicted to gain under 4 meV more in the first or 8 meV in the second, and that gain is counted. One that runs out of steps may have up to 50 meV left. The size correction (after Kumagai and Oba) uses a static permittivity of 13.4 to 14.4 by axis. Of two sites it is on the one that is lowest at a charge of −2, by 0.02 eV in PBEsol. Its other charges were started only there, and on another site its levels may differ.", "The remaining notes are on the crystal's structure and ground state.", "Without spin–orbit coupling, a narrow gap in r²SCAN+rVV10 of a compound of Sb, Te, Hg or Tl can be too wide as well as too narrow.", "With spin–orbit coupling a gap in r²SCAN+rVV10 is usually too narrow, so it needn't be nearer the real one than the gap without."], "caution": "Some of these results are doubtful; see the notes after them.", "values": {"host_band_gap_eV": 1.08, "stable_charges": [2, 0, -2], "further_charges_may_be_stable": true, "transition_levels": [{"charges": "+2/0", "above_valence_band_eV": 0.33, "below_conduction_band_eV": 0.75}, {"charges": "0/-2", "above_valence_band_eV": 0.56, "below_conduction_band_eV": 0.52}]}, "structure": {"cell": {"a": 4.467, "b": 20.16, "c": 14.149}, "sites": [["Ba", "4a", 0, 0.1215, 0], ["Ba", "4a", 0, 0.1268, 0.3612], ["Y", "4a", 0, 0.204, 0.6625], ["Ga", "4a", 0, 0.4405, 0.2609], ["Te", "4a", 0, 0.0439, 0.653], ["Te", "4a", 0, 0.2969, 0.0175], ["Te", "4a", 0, 0.3126, 0.3168], ["Te", "4a", 0, 0.3518, 0.6795], ["Te", "4a", 0, 0.4984, 0.9207]], "relaxed_in": "r²SCAN+rVV10", "starting_structure": "a measured one from the Crystallography Open Database"}, "ground_state": {"method": "r²SCAN+rVV10", "program": "our DFT code", "energy_above_hull_meV_per_atom": 0, "magnetic_order": "none"}, "notes_on_the_results": {"notes": ["VASP then ran HSE06 on five of the defect's structures and on the perfect cell, with the atoms held. Those are the states that were stable in r²SCAN or might become so, and the hybrid hasn't tested any other charge. The valence-band top is the perfect cell's highest level, moved by r²SCAN's step from its k-point to the true top, and the gap of 1.1 eV is HSE06's by our DFT code. These values leave out spin–orbit coupling, which narrows the ground state's gap by 0.23 eV.", "As the Fermi level rises through the gap, the defect's charge goes from +2 to 0, then −2. (+2/0) lies 0.33 eV above the valence-band top and 0.75 eV below the conduction-band bottom. It takes more than one electron at once, and there the charge +1 lies at most 0.33 eV higher (which is what a free hole adds to the charge of 0), so the size of any negative U isn't known. (0/−2) lies 0.56 eV above the valence-band top and 0.52 eV below the conduction-band bottom. It takes more than one electron at once (negative U), and there the charge −1 lies 0.16 eV higher.", "Counting from the valence-band top, the study from r²SCAN+rVV10's energies, in the same gap, has (+2/0) at 0.28 eV; (0/−1) unsettled at 0.35 eV; (−1/−2) at 0.60 eV. That study's energy at a charge of −1 isn't plain r²SCAN's, whose self-interaction tends to spread a carrier. The trapped hole's energy is taken from its orbital, as calculated in the same structure without that carrier.", "At a charge of −2, its 7 nearest Te (at first 3.43 to 3.80 Å away) move by under 0.05 Å on average. At a charge of 0, one Te atom nearby moves 2.1 Å towards the site, and then has 1 Ga at 2.66 Å, 1 Te at 2.79 Å and 1 Ba at 3.51 Å. At a charge of +2, one Te atom nearby moves 4.3 Å, into the empty site, and then has 4 Te at 2.95 to 3.05 Å.", "With self-interaction taken out, the study in r²SCAN traps a hole 0.60 eV from the valence-band top, at a charge of −1. Methods can differ by half an eV or more on such a carrier, even on one structure.", "At a charge of +2 at least one starting structure didn't settle, or rearranged the whole cell, and is left out. At a charge of 0 or above, the vacancy's holes can bond the anions around it in many ways. So further starting structures brought those anions together, or moved one towards the empty site. The most promising new structures, if any, were also relaxed in r²SCAN+rVV10, and count where it finds them clearly lower. A still lower one isn't ruled out.", "At a charge of +2 it has in effect become Te on Ba's site beside a vacancy of Te. No barrier to that change was calculated, so a plain vacancy may persist, with other levels. Only the nearest neighbours are listed, so longer bonds may be left out."]}, "run_times": {"this_property": ["Our DFT code, r²SCAN single point (18 atoms, 20 k-points): 29 s on 4 vCPUs (AMD EPYC).", "Our DFT code, r²SCAN single point (18 atoms, 81 k-points): 22 s on 16 vCPUs (AMD EPYC).", "Our DFT code, r²SCAN single point with band energies, 2 runs (18 atoms, 40 k-points): 23 s (bands at 16 k-points) and 54 s (bands at 66 k-points) on 16 vCPUs (AMD EPYC).", "Our DFT code, r²SCAN single point with band energies (18 atoms, 40 k-points, bands at 4 k-points): 37 s on 4 vCPUs (AMD EPYC 9R45).", "Our DFT code, HSE06 single point with band energies (18 atoms, 24 k-points, bands at 1 k-point): 4.0 min on 32 vCPUs (AMD EPYC).", "Our DFT code, r²SCAN DFPT Γ-point phonons, permittivity and Born charges with their ground state (18 atoms, 81 k-points, further k-points of its own for the field's response): 16 s on one H100 GPU.", "pydefect, finite-size charge corrections, 41 runs: 2 to 6 s each on 4 vCPUs, summing to 1.9 min.", "Its runs, timed or not, include those on the perfect crystal, and the semilocal search for the defect's structures."]}}